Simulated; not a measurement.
{"formula": "CrPt2Zn", "space_group": "I4/mmm", "property": "electric field gradients and quadrupole couplings", "method": {"name": "r²SCAN", "program": "dft", "known_error": "These runs use the DFT code's usual PAW data, as the ground state did."}, "notes": ["The gradients are for atoms at rest. Vzz is the tensor's principal value of largest size. A coupling is the size of eQVzz/h, for the isotope's tabulated quadrupole moment Q (Stone, IAEA, INDC(NDS)-0833, 2021).", "Spin–orbit coupling is left out, which can move the gradients at and beside Pt. In our tests it moved some heavy elements' by next to nothing, and Bi's in Bi₂Se₃ by over half.", "We haven't compared a gradient at Pt with measurement, so the known error doesn't cover it.", "The gradients are those of the magnetic state, whose order, uneven filling of the orbitals or slight distortion can give a site a gradient or an asymmetry that the structure's symmetry forbids. Where it makes a site's atoms differ, the largest is given. An NQR line leaves out the hyperfine field of that order, which would split it.", "The remaining notes are on the crystal's structure and ground state.", "r²SCAN puts the magnetic metals Cr, Fe and Co too low in energy beside many of their compounds, so one that has been made can seem unstable, most of all where that element is among its competing phases.", "r²SCAN can give a metal moments that are too large, or that the real one lacks, and can choose the wrong order."], "caution": "Some of these results are doubtful; see the notes after them.", "structure": {"cell": {"a": 3.949, "c": 7.352}, "sites": [["Cr", "2a", 0, 0, 0], ["Pt", "4d", 0, 0.5, 0.25], ["Zn", "2b", 0, 0, 0.5]], "relaxed_in": "r²SCAN", "starting_structure": "a calculated one from the Alexandria database"}, "values": {"sites": {"Cr": {"Vzz_1e21_V_per_m2": 1.13, "asymmetry": 0.0, "isotope": "53Cr", "quadrupole_coupling_size_MHz": 4.1, "highest_NQR_line_MHz": 2.05}, "Pt": {"Vzz_1e21_V_per_m2": 8.03, "asymmetry": 0.0, "Vzz_axis": "along c"}, "Zn": {"Vzz_1e21_V_per_m2": -1.43, "asymmetry": 0.0, "isotope": "67Zn", "quadrupole_coupling_size_MHz": 4.21, "highest_NQR_line_MHz": 1.26}}}, "ground_state": {"method": "r²SCAN", "program": "dft", "energy_above_hull_meV_per_atom": 32, "magnetic_order": "antiferromagnetic"}, "notes_on_the_results": {"notes": ["By Löwdin's projections in the DFT code, Pt's d orbitals hold 9.10 electrons, and dxy + dx²−y² − (dxz + dyz)/2 − dz² is −0.08, with z along the axis of Vzz. These counts move charge from anions to cations, so they compare only between sites with like neighbours, and to about 0.03 electron. A positive imbalance makes Vzz more positive, but uneven p orbitals, which aren't counted, often outweigh it.", "The gradient at Pt is what is left of large parts that cancel.", "At Cr and Zn, a coarser mesh of k-points may change the gradient by up to a quarter, or by 0.04 × 10²¹ V/m² where it is small."]}, "run_times": {"this_property": ["r²SCAN single point with electric field gradients (8 atoms, 3,388 k-points, spin-polarised): 84 s on 16 vCPUs (Intel Xeon).", "r²SCAN single point with electric field gradients on a coarser k-mesh as a check (8 atoms, 1,536 k-points, spin-polarised): 2.0 min on 4 vCPUs (Intel Xeon).", "r²SCAN single point (8 atoms, 810 k-points, spin-polarised): 63 s on 4 vCPUs (Intel Xeon).", "Together these used 34 vCPU-minutes."]}}